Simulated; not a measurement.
{"formula": "Cs3KCu2F9", "space_group": "P-3m1", "property": "band gap", "method": {"name": "HSE06, without phonons or spin–orbit coupling", "program": "dft", "known_error": "In our tests on 44 magnetic insulators of 3d metals, HSE06 missed the measured gap, mostly an edge of absorption, by 0.7 eV on average, and was usually too wide."}, "notes": ["Whether the gap is direct is judged in the zone of the magnetic cell, which is twice as large as the crystal's primitive cell and folds its bands.", "HSE06 can hold up moments and open a false gap in a compound of more than divalent copper that is really a metal.", "The remaining notes are on the crystal's structure and ground state.", "r²SCAN can choose the wrong magnetic order, or give one to a crystal that really has none."], "caution": "The crystal's structure or ground state is in some doubt; see the notes after the results.", "structure": {"cell": {"a": 6.131, "c": 7.662}, "sites": [["Cs", "1a", 0, 0, 0], ["Cs", "2d", "1/3", "2/3", 0.3402], ["K", "1b", 0, 0, 0.5], ["Cu", "2d", "1/3", "2/3", 0.8552], ["F", "3e", 0.5, 0, 0], ["F", "6i", 0.1873, 0.8127, 0.7088]], "relaxed_in": "r²SCAN", "starting_structure": "a calculated one from the Alexandria database"}, "values": {"band_gap_eV": 0.89, "gap_type": "indirect, but nearly direct", "least_direct_gap_eV": 0.92}, "ground_state": {"method": "r²SCAN", "program": "dft", "energy_above_hull_meV_per_atom": 43, "band_gap_eV": 0.53, "magnetic_order": "antiferromagnetic"}, "notes_on_the_results": {"notes": ["The remaining notes are on the crystal's structure and ground state.", "In its magnetic order, a distortion strains the crystal by up to 2.1% and shifts atoms by up to 0.06 Å, which is averaged out in the structure that is given."]}, "run_times": {"this_property": ["HSE06 single point with band energies (30 atoms, 24 k-points, bands at 6 k-points, spin-polarised): 89 s on 32 vCPUs (Intel Xeon).", "PBEsol+U single point (30 atoms, 9 k-points, spin-polarised): 19 s on 4 vCPUs (Intel Xeon).", "HSE06 single point (30 atoms, 24 k-points, spin-polarised): 35 s on 32 vCPUs (Intel Xeon).", "Together these used 67 vCPU-minutes."]}}